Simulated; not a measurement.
{"formula": "Mn3Nb6O11", "space_group": "P-3m1", "property": "electric field gradients and quadrupole couplings", "method": {"name": "r²SCAN+U (U = 1.7 eV on Mn)", "program": "dft", "known_error": "In our tests on 74 crystals, none a known magnet or with a U, 83 quadrupole couplings lay typically 10% from the measured ones, but small ones can be far off, and in four salts with nearly degenerate d orbitals Fe's Mössbauer splittings were mostly 1.6 to 3 times too large."}, "notes": ["The gradients are for atoms at rest. Vzz is the tensor's principal value of largest size. A coupling is the size of eQVzz/h, for the isotope's tabulated quadrupole moment Q (Stone, IAEA, INDC(NDS)-0833, 2021). A site's number counts its element's sites in the structure's order.", "The gradients are those of the magnetic state, whose order, uneven filling of the orbitals or slight distortion can give a site a gradient or an asymmetry that the structure's symmetry forbids. Where it makes a site's atoms differ, the largest is given. An NQR line leaves out the hyperfine field of that order, which would split it.", "The remaining notes are on the crystal's structure and ground state.", "In our tests on oxides of divalent Mn or Ni, the gap in r²SCAN with a U was mostly too narrow, by up to 1.8 eV.", "r²SCAN+U can choose the wrong magnetic order, or give one to a crystal that really has none."], "caution": "The crystal's structure or ground state is in some doubt; see the notes after the results.", "values": {"sites": {"Mn1": {"Vzz_1e21_V_per_m2": -2.15, "asymmetry": 0.0, "isotope": "55Mn", "quadrupole_coupling_size_MHz": 17.2, "highest_NQR_line_MHz": 5.15}, "Mn2": {"Vzz_1e21_V_per_m2": -3.24, "asymmetry": 0.0, "isotope": "55Mn", "quadrupole_coupling_size_MHz": 25.8, "highest_NQR_line_MHz": 7.75}, "Nb": {"Vzz_1e21_V_per_m2": -12.5, "asymmetry": 0.14, "Vzz_axis": "towards a neighbouring O", "isotope": "93Nb", "quadrupole_coupling_size_MHz": 96.9, "highest_NQR_line_MHz": 16.1}, "O1": {"Vzz_1e21_V_per_m2": 1.74, "asymmetry": 0.0, "isotope": "17O", "quadrupole_coupling_size_MHz": 1.08, "highest_NQR_line_MHz": 0.324}, "O2": {"Vzz_1e21_V_per_m2": -1.94, "asymmetry": 0.4, "isotope": "17O", "quadrupole_coupling_size_MHz": 1.2, "highest_NQR_line_MHz": 0.35}, "O3": {"Vzz_1e21_V_per_m2": 1.54, "asymmetry": 0.51, "isotope": "17O", "quadrupole_coupling_size_MHz": 0.955, "highest_NQR_line_MHz": 0.274}}}, "structure": {"cell": {"a": 6.086, "c": 7.646}, "sites": [["Mn", "1a", 0, 0, 0], ["Mn", "2d", "1/3", "2/3", 0.0697], ["Nb", "6i", 0.1543, 0.8457, 0.6486], ["O", "2d", "1/3", "2/3", 0.8029], ["O", "3f", 0.5, 0, 0.5], ["O", "6i", 0.1566, 0.8434, 0.1841]], "relaxed_in": "r²SCAN+U (U = 1.7 eV on Mn)", "starting_structure": "a calculated one from the Materials Project"}, "ground_state": {"method": "r²SCAN+U", "program": "dft", "energy_above_hull_meV_per_atom": 0, "magnetic_order": "antiferromagnetic", "kind_of_order_is_decided_in_this_method": false}, "notes_on_the_results": {"notes": ["Among the atoms of Nb, Vzz lies along 3 different directions.", "By Löwdin's projections, Nb's d orbitals hold 3.66 electrons, and dxy + dx²−y² − (dxz + dyz)/2 − dz² is −0.67, with z along the axis of Vzz. These counts move charge from anions to cations, so they compare only between sites with like neighbours, and to about 0.03 electron. A positive imbalance makes Vzz more positive, but uneven p orbitals, which aren't counted, often outweigh it.", "The remaining notes are on the crystal's structure and ground state.", "The lowest calculated mixture of competing phases rests on the fitted energy of Mn, with which that metal's compounds are usually off by 0.1 eV for each of its atoms, and seldom by over 0.3. Alloys and other metal-rich compounds of Mn are left out in r²SCAN+U, and one of them might lower the mixture.", "The magnetic order is undecided, since the lowest states are too close to rank with confidence.", "The gap depends on the order: in r²SCAN+U and on the same k-points, another state, with a net moment of 5.0 μB per formula unit, has a gap that is 0.11 eV narrower."]}, "run_times": {"this_property": ["r²SCAN+U single point with electric field gradients (40 atoms, 72 k-points, spin-polarised): 24 s on 16 vCPUs (AMD EPYC).", "r²SCAN+U single point (40 atoms, 72 k-points, spin-polarised): 30 s on 16 vCPUs (AMD EPYC).", "Together these used 14 vCPU-minutes."]}}